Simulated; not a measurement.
{"material": "amorphous In₂₀Ge₁₀As₆Se₆₄", "nominal_atomic_percent": {"As": 6.0, "Ge": 10.0, "In": 20.0, "Se": 64.0}, "how_its_cells_were_made": "A learned potential (a NEP) cooled 6 melts of about 100 atoms (starting temperature 1200 K) at 0.7 to 2.1 K/ps, under 0.3 GPa, and another, PET-MAD, annealed them. VASP, in r²SCAN+rVV10 without spin, then relaxed each glass's atoms and volume at 0 K. The melts were cooled under a load, which was chosen to bring six trial glasses near their measured densities. So fast a quench leaves more disorder than a real glass has, and the composition may really crystallise or unmix.", "cell": "Number 4 of 6. One cell's values scatter about the glass's.", "atoms_in_the_cell": {"As": 6, "Ge": 10, "In": 20, "Se": 64}, "structure": {"method": "A learned potential's quench, last relaxed in r²SCAN+rVV10 by our DFT code.", "cubic_cell_side_angstrom": 14.308, "positions_angstrom": {"As": [[13.61, 2.42, 9.65], [9.26, 2.92, 1.86], [12.69, 1.96, 2.98], [2.35, 14.13, 13.49], [6.03, 8.07, 12.85], [6.49, 4.67, 2.31]], "Ge": [[8.21, 5.77, 10.76], [2.27, 2.53, 8.41], [8.97, 6.39, 5.08], [2.66, 8.73, 4.99], [6.34, 10.72, 8.01], [11.45, 13.78, 10.25], [11.04, 6.3, 13.03], [1.08, 7.77, 7.52], [9.12, 0.85, 7.33], [6.52, 0.12, 0.8]], "In": [[11.25, 10.66, 1.24], [14.2, 8.02, 12.35], [8.03, 7.78, 8.1], [11.9, 8.4, 6.01], [1.73, 0.29, 4.85], [4.93, 1.7, 3.71], [2.44, 5.4, 12.84], [9.7, 4.62, 7.83], [13.68, 4.78, 0.34], [9.37, 13.84, 13.33], [5.13, 13.8, 6.98], [4.25, 7.87, 1.71], [3.2, 11.01, 12.44], [6.92, 11.25, 14.16], [5.74, 2.95, 9.61], [13.75, 11.81, 12.35], [14.3, 12.75, 1.77], [1.8, 3.19, 2.35], [9.48, 11.82, 7.2], [12.51, 12.92, 4.98]], "Se": [[8.23, 3.48, 10.2], [4.86, 4.5, 12.39], [6.29, 6.84, 9.99], [11.14, 5.65, 5.64], [4.07, 3.98, 7.97], [8.67, 6.08, 13.05], [6.67, 8.67, 0.87], [9.51, 11.23, 13.61], [8.85, 0.51, 1.51], [10.85, 2.41, 7.53], [2.79, 12.11, 0.46], [2.84, 2.94, 4.68], [3.0, 13.35, 11.32], [13.16, 7.56, 8.17], [5.0, 1.85, 1.08], [1.06, 10.09, 11.18], [12.97, 8.68, 3.65], [1.52, 2.27, 10.66], [7.47, 5.47, 6.7], [4.6, 2.22, 11.81], [6.93, 3.26, 4.2], [5.0, 9.14, 5.1], [11.0, 3.29, 0.23], [2.48, 7.25, 9.41], [2.43, 0.3, 7.54], [11.95, 11.15, 6.87], [1.9, 6.57, 5.61], [1.48, 3.24, 14.06], [11.14, 5.68, 1.08], [2.49, 9.46, 2.75], [11.64, 8.49, 12.51], [5.36, 8.58, 7.36], [13.35, 1.19, 5.21], [6.78, 13.87, 12.8], [13.77, 4.19, 3.05], [4.26, 5.57, 2.86], [10.13, 6.58, 9.53], [13.36, 0.06, 8.99], [0.84, 6.1, 10.72], [0.67, 12.1, 4.34], [11.65, 12.98, 2.46], [0.21, 3.48, 7.67], [6.81, 1.57, 7.32], [6.23, 12.43, 1.99], [1.53, 9.95, 6.68], [10.54, 2.68, 3.84], [1.5, 0.56, 2.21], [12.58, 4.77, 12.14], [4.38, 13.61, 4.5], [9.19, 8.68, 5.76], [8.34, 10.17, 9.23], [3.67, 7.86, 13.37], [14.2, 14.14, 13.32], [11.04, 0.97, 12.04], [9.2, 13.65, 9.23], [11.7, 11.53, 10.78], [4.91, 12.22, 9.03], [8.05, 6.47, 2.93], [13.71, 10.54, 0.4], [9.68, 13.93, 5.42], [0.8, 6.98, 0.27], [5.76, 10.33, 11.92], [10.94, 8.38, 2.46], [7.11, 11.74, 6.06]]}}, "density": {"method": "The volume that VASP's r²SCAN+rVV10 gave after the learned potential's quench.", "known_error": "It was about 4% under the measured density in 32 chalcogenide glasses and films.", "g_per_cm3": 4.83}, "thermal_conductivity": {"method": "Calculated by the harmonic theory of Allen and Feldman, in r²SCAN+rVV10 without spin, by our plane-wave PAW DFT code. That relaxed the cell's atoms again at its volume, to 0.003 eV/Å, and found its force constants by perturbation theory, at 300 eV and Γ. They were interpolated to 4×4×4 wavevectors, with the long-ranged forces of the Born charges. A mode's diffusivity sums its couplings to the others by the heat flux, and we gave that sum's delta function a Gaussian's standard deviation of 0.41 meV, which is four spacings of the lower half of the modes. The modes have Bose–Einstein statistics, and the structure is frozen at every temperature. Anharmonicity, the long free paths of sound waves, any electrons' heat and a film's interfaces are left out.", "known_error": "It usually reads low, and it failed its check on changes. For about 35 chalcogenide glasses and films at room temperature, it gave a median of about 0.75 of the measured value, and 0.6 to 1.15 for eight in ten. Most bulk selenides read about 0.7, as did Ge₂Sb₂Te₅, the best-measured film, while one laboratory's films and two Te-rich glasses mostly read high. It followed the changes among bulk Ge–Ga–Se glasses, but among like tellurides it did worse than assuming none. Other temperatures are unchecked, and many such glasses soften or crystallise below 600 K.", "at_300_k_w_per_m_k": 0.175, "along_x_y_and_z_at_300_k_w_per_m_k": [0.201, 0.175, 0.149], "by_temperature_w_per_m_k": {"100 K": 0.156, "150 K": 0.167, "200 K": 0.172, "250 K": 0.174, "300 K": 0.175, "400 K": 0.176, "500 K": 0.177, "600 K": 0.177}}, "dielectric_response": {"method": "Perturbation theory in r²SCAN+rVV10 by our DFT code, on one shifted k-point, with the ions' part from the harmonic modes at Γ. One soft mode can dominate that part in a cell.", "known_error": "These weren't checked against measurements, and defect levels in a quenched cell's gap can inflate them. In 99 chalcogenide cells the electronic constant was a median 6% above that of a method in VASP, and the static one 9%.", "electronic_dielectric_constant": 7.26, "static_dielectric_constant": 14.1, "mean_born_charges_e": {"As": 1.89, "Ge": 2.58, "In": 3.0, "Se": -1.52}}, "notes_on_the_results": {"remarks": ["1 of the 6 melts showed Bragg peaks at first, and ended amorphous only when cooled again, faster."]}, "run_times": ["r²SCAN+rVV10 relaxation, perturbation theory with a field and Allen–Feldman sums in our DFT code (100 atoms): 1,031 s on 16 vCPUs (AMD EPYC)."]}